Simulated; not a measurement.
{"formula": "NaMg(SO4)F", "space_group": "C2/c", "property": "refractive index and optical absorption", "method": {"name": "r²SCAN by independent particles, moved to HSE06's gap, without excitons, local fields, phonons or spin–orbit coupling", "program": "dft", "known_error": "In our tests on 54 crystals with direct gaps over 1.2 eV, it missed the refractive index measured below the gap by 3% on average, while Abbe numbers were about a quarter too high, and absorption near the edge was often only half the measured."}, "notes": ["The onsets share the error of HSE06's gap. In our tests on 19 crystals other than halides to which it gave over 6 eV, HSE06 missed the measured gap, mostly an edge of absorption, by 0.65 eV on average, and was usually too narrow.", "The remaining notes are on the crystal's structure and ground state.", "The gap in r²SCAN is typically 20 to 30% too narrow, by our tests."], "values": {"refractive_index_at_long_wavelengths": 1.53, "electronic_permittivity": 2.34, "refractive_index_at_589_nm": 1.54, "birefringence_at_long_wavelengths": 0.008, "birefringence_at_589_nm": 0.008, "abbe_number": 92, "onset_of_direct_absorption_at_1_per_μm_eV": 9.11, "onset_above_band_gap_eV": 1.23, "onset_of_direct_absorption_at_10_per_μm_eV": 9.72, "direct_absorption_at_589_nm_per_μm": 0, "efficiency_of_an_ideal_solar_cell_0.5_μm_thick_by_direct_absorption_percent": 0.0}, "structure": {"cell": {"a": 6.633, "b": 8.569, "c": 7.043, "beta": 114.13}, "sites": [["Na", "4e", 0, 0.3305, 0.25], ["Mg", "4a", 0, 0, 0], ["S", "4e", 0, 0.677, 0.25], ["O", "8f", 0.0994, 0.2238, 0.638], ["O", "8f", 0.1697, 0.4252, 0.9015], ["F", "4e", 0, 0.0791, 0.25]], "relaxed_in": "r²SCAN", "starting_structure": "a calculated one from the Materials Project"}, "ground_state": {"method": "r²SCAN", "program": "dft", "energy_above_hull_meV_per_atom": 0, "magnetic_order": "none"}, "notes_on_the_results": {"notes": ["Every transition is moved up by 1.18 eV, which makes the least direct gap 7.88 eV, as in HSE06. That is also its band gap.", "The transition across r²SCAN's least direct gap, at Γ, is forbidden or nearly so: its Kane energy 2|p|²/m is under 0.01 eV. The first transition at that point whose mean Kane energy is 1 eV or more lies 1.43 eV higher.", "Direct absorption that is under 1 per μm, but can still matter in a thick piece, begins at the least direct gap of 7.88 eV.", "Some polarisation reaches 1 per μm at 8.94 eV, and at 9.27 eV all of them do, a spread of 0.33 eV. The first polarisation lies at 28° from c and the last at 56° from c, 84° apart.", "Up to 15 eV, the mean ε₂, smoothed, has peaks of 3.9 at 11.6 eV and 2.6 at 13.8 eV."]}, "run_times": {"this_property": ["HSE06 single point with band energies (16 atoms, 30 k-points, bands at 4 k-points): 11 s on 16 vCPUs (AMD EPYC).", "r²SCAN single point with independent-particle optics, 2 runs (16 atoms, 100 k-points): 9 s (1 k-point for the optics, 33 empty bands) and 1.9 min (48 empty bands) on 4 vCPUs (AMD EPYC).", "Together these used 11 vCPU-minutes."]}}